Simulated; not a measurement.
{"material": "amorphous In₁₉Ge₁₃Se₆₈", "family": "infrared chalcogenide glasses", "design": {"base": "Se", "second": "Ge", "second_percent": 13, "third": "In", "third_percent": 19, "fourth": null, "fourth_percent": 0}, "nominal_atomic_percent": {"Ge": 13.0, "In": 19.0, "Se": 68.0}, "method": "One cell of this glass, which learned potentials quenched from the melt and DFT then relaxed. One cell's values scatter about the glass's. The melts were cooled under a load, which was chosen to bring six trial glasses near their measured densities. So fast a quench leaves more disorder than a real glass has, and the composition may really crystallise or unmix. VASP then calculated the cells in r²SCAN+rVV10 at one k-point, without spin. A cell counts as relaxed if no force is over 0.15 eV/Å. A learned potential proposes how the ions follow a strain or a field, and directions in which it slides are pinned. That can leave one cell's modulus a fifth too high. The moduli are Voigt's averages, an upper bound. Neighbours are counted within 0.4 Å of the sum of their covalent radii but not across four-membered rings, and their means are over the atoms. The mean bond length averages each kind of bond's median. The formation energy is from the elements' crystals and molecules, whose runs had their own cutoff and k-meshes, with no correction. The electrons' responses are plain r²SCAN's. The spectrum is of independent electrons on a finer mesh, with the empty bands raised by HSE06's shift. Tauc's line is fitted where α is 100,000 to 400,000 per cm. The index is at 1550 nm, from that spectrum alone. The index leaves out the defects' absorption, below the Tauc gap or under 0.25 eV in r²SCAN. A nearly gapless cell's index can be a fifth from the others'.", "check_against_measurements": {"summary": "Against measurements on chalcogenide films and glasses, this method's mean error, and its root-mean-square error in a change, were: density 3% low and 4% (32 cases, and 1 with no value); Young's modulus 14% low and 20% (32 cases); index 7% high and 11% (18 cases); dielectric constant κ 4% high and 24% (8 cases, and 2 with no value); Tauc gap 22% low and 29% (27 cases). Over amorphous materials of all sorts, they were 1% high and 2% for 50 bond lengths, and 1% high and 13% for 53 coordination numbers. Between like materials the Tauc gap did no better than predicting no change. There were too few cases to judge dielectric constant κ. No formation energy or thermal conductivity was compared.", "properties": {"density": {"bar": "met", "least_change_taken_as_resolved": "10%"}, "Young's modulus": {"bar": "missed, with an error in a change of 20%, against a bar of 13% and 44% for predicting no change", "least_change_taken_as_resolved": "22%"}, "refractive index": {"bar": "missed, with an error in a change of 11%, against a bar of 3.5% and 22% for predicting no change", "least_change_taken_as_resolved": "13%"}, "mean bond length": {"bar": "missed, with an error in a change of 2.7% among films, against a bar of 2% and 22% for predicting no change", "least_change_taken_as_resolved": "4%"}, "mean coordination number": {"bar": "missed, with an error in a change of 13% (15% among films), against a bar of 10% and 69% for predicting no change", "least_change_taken_as_resolved": "17%"}}, "failed": {"Tauc gap, between like materials": "an error in a change of 29%, against a bar of 9% and 24% for predicting no change"}}, "atoms_in_the_cell": {"Ge": 13, "In": 18, "Se": 66}, "density_g_per_cm3": 4.87, "youngs_modulus_gpa": 24.615, "mean_coordination": 2.928, "mean_bond_length_angstrom": 2.542, "formation_energy_ev_per_atom": -0.34, "bulk_modulus_gpa": 18.466, "shear_modulus_gpa": 9.632, "failures": [], "structure_from_the_learned_potential": {"cubic_cell_side_angstrom": 14.113, "positions_angstrom": {"Ge": [[10.809, 1.666, 12.457], [10.328, 9.282, 1.419], [11.012, 10.779, 8.991], [7.359, 11.428, 0.589], [12.706, 13.481, 10.568], [1.259, 6.617, 0.438], [5.26, 13.523, 12.568], [0.458, 11.331, 8.246], [8.729, 2.312, 7.495], [2.139, 1.484, 6.044], [6.805, 13.774, 6.409], [5.798, 11.086, 5.204], [1.308, 0.671, 2.719]], "In": [[3.978, 13.423, 8.905], [3.817, 6.75, 9.337], [10.593, 7.763, 11.939], [11.82, 6.611, 4.269], [4.873, 9.628, 12.512], [6.744, 6.656, 11.154], [6.563, 8.148, 2.104], [12.274, 0.123, 1.192], [12.432, 9.762, 5.661], [0.722, 6.291, 6.922], [1.86, 12.086, 11.624], [3.647, 7.576, 5.037], [12.94, 4.713, 12.905], [9.892, 4.537, 10.192], [9.544, 4.191, 4.378], [4.1, 5.209, 13.475], [9.548, 7.785, 7.512], [6.709, 5.929, 6.127]], "Se": [[11.26, 3.231, 0.022], [10.232, 10.65, 6.724], [2.163, 9.161, 12.378], [2.399, 0.521, 10.708], [7.549, 9.528, 4.746], [3.646, 10.182, 5.091], [9.529, 9.13, 9.866], [0.182, 1.287, 4.726], [1.693, 2.772, 8.001], [1.183, 7.066, 4.517], [13.113, 6.306, 0.823], [5.483, 6.342, 3.642], [3.938, 1.388, 12.344], [1.35, 12.408, 2.392], [8.044, 5.878, 8.731], [10.518, 13.713, 13.486], [0.218, 1.633, 0.905], [6.965, 8.546, 6.822], [5.506, 8.692, 10.03], [2.58, 10.964, 9.31], [7.494, 10.305, 12.682], [13.977, 13.595, 8.569], [6.189, 13.194, 4.195], [8.574, 3.48, 1.862], [13.148, 12.102, 2.467], [13.126, 9.817, 9.398], [9.098, 0.202, 6.5], [10.902, 0.75, 3.39], [12.259, 7.353, 6.808], [0.506, 11.015, 5.923], [6.921, 13.769, 0.136], [13.927, 3.878, 7.15], [5.484, 1.363, 7.546], [10.739, 3.328, 7.909], [5.568, 7.372, 13.747], [6.364, 11.708, 7.475], [3.728, 11.949, 13.475], [12.654, 1.696, 10.945], [6.225, 3.241, 1.98], [9.324, 11.357, 2.037], [1.693, 6.242, 12.186], [1.125, 3.916, 12.092], [3.589, 2.791, 4.646], [8.8, 1.128, 2.6], [12.114, 5.964, 10.69], [8.836, 5.927, 12.435], [5.845, 3.194, 13.796], [11.48, 9.597, 13.503], [10.478, 12.829, 9.982], [9.205, 6.758, 4.954], [5.604, 10.548, 1.926], [8.837, 2.448, 11.416], [8.983, 7.387, 1.479], [4.186, 5.726, 6.936], [3.614, 1.303, 2.838], [7.444, 3.347, 5.64], [12.225, 8.914, 3.081], [2.966, 13.437, 6.474], [11.994, 4.129, 3.794], [5.956, 12.709, 10.478], [7.16, 1.868, 9.222], [1.827, 8.957, 0.59], [13.543, 12.238, 12.376], [1.398, 7.44, 9.092], [4.864, 4.831, 10.843], [2.646, 5.091, 1.519]]}}, "structure_relaxed_by_dft": {"cubic_cell_side_angstrom": 14.101, "positions_angstrom": {"Ge": [[10.829, 1.598, 12.473], [10.203, 9.271, 1.569], [10.95, 10.735, 9.083], [7.266, 11.408, 0.637], [12.696, 13.467, 10.517], [1.3, 6.768, 0.227], [5.212, 13.492, 12.563], [0.401, 11.334, 8.185], [8.584, 2.236, 7.385], [2.24, 1.714, 5.97], [6.611, 13.744, 6.31], [5.589, 11.021, 5.071], [1.254, 1.153, 2.752]], "In": [[3.919, 13.415, 8.767], [3.921, 6.71, 9.243], [10.617, 7.667, 12.129], [12.819, 6.555, 3.833], [4.815, 9.701, 12.389], [6.713, 6.598, 11.274], [6.452, 8.093, 1.871], [12.361, 0.054, 1.206], [12.232, 9.509, 5.851], [0.637, 6.107, 7.042], [1.877, 12.131, 11.552], [3.61, 7.459, 5.019], [13.038, 4.62, 12.973], [9.777, 4.597, 10.439], [10.254, 4.434, 5.583], [4.01, 4.952, 13.375], [9.064, 7.912, 7.78], [6.769, 5.96, 5.757]], "Se": [[11.263, 3.178, 0.065], [10.042, 10.517, 6.869], [2.078, 9.258, 12.156], [2.397, 0.557, 10.668], [7.405, 9.502, 4.791], [3.42, 10.057, 5.004], [9.504, 9.124, 10.114], [0.253, 2.047, 4.695], [2.074, 2.884, 8.034], [1.338, 6.153, 4.481], [13.124, 6.455, 0.782], [5.388, 6.272, 3.443], [3.935, 1.398, 12.323], [1.498, 12.857, 2.919], [7.957, 5.731, 8.9], [10.514, 13.657, 13.555], [0.217, 1.735, 0.775], [6.619, 8.561, 6.837], [5.598, 8.64, 9.991], [2.573, 11.009, 9.175], [7.462, 10.211, 12.764], [13.979, 13.626, 8.526], [5.944, 13.176, 4.101], [8.749, 3.286, 1.856], [13.765, 11.977, 1.827], [13.088, 9.78, 9.355], [8.926, 0.083, 6.449], [11.119, 0.735, 3.488], [12.296, 7.006, 6.6], [0.242, 10.966, 5.872], [6.865, 13.744, 0.159], [14.017, 3.745, 7.82], [5.39, 1.426, 7.486], [10.691, 3.178, 7.893], [5.316, 7.329, 13.64], [6.073, 11.7, 7.377], [3.65, 11.965, 13.523], [12.694, 1.689, 10.992], [6.414, 3.021, 1.984], [9.195, 11.374, 2.132], [1.51, 6.428, 11.932], [1.28, 4.016, 12.031], [3.892, 2.872, 4.599], [9.016, 1.036, 2.647], [12.098, 5.888, 10.773], [8.798, 5.887, 12.681], [5.96, 3.129, 13.792], [11.309, 9.652, 13.619], [10.454, 12.86, 9.94], [9.279, 6.839, 5.354], [5.479, 10.507, 1.933], [8.876, 2.304, 11.341], [8.943, 7.337, 1.801], [4.335, 5.605, 6.849], [3.592, 1.664, 2.618], [7.721, 3.378, 5.445], [12.163, 9.083, 3.165], [2.727, 13.547, 6.325], [11.8, 4.22, 3.562], [5.849, 12.626, 10.483], [7.076, 1.812, 9.163], [1.828, 9.092, 0.406], [13.52, 12.178, 12.287], [1.676, 7.762, 8.679], [4.813, 4.74, 10.818], [2.539, 5.152, 1.388]]}}, "run_times": ["melt and quench on a learned NEP in LAMMPS, and an anneal on PET-MAD-S 1.6, 6 runs (97 to 103 atoms): 1,103 to 1,173 s each on 4 vCPUs (AMD EPYC).", "r²SCAN+rVV10 relaxation in VASP, 6 runs (97 to 103 atoms): 350 to 2,562 s each on 16 vCPUs (AMD EPYC).", "r²SCAN response to a field in VASP, 4 runs (97 to 103 atoms): 1,531 to 3,299 s each on 16 vCPUs (AMD EPYC, Intel Xeon).", "r²SCAN+rVV10 force constants in VASP, 4 runs (97 to 103 atoms): 544 to 920 s each on 16 vCPUs (AMD EPYC).", "r²SCAN+rVV10 elastic constants in VASP, 6 runs (97 to 103 atoms): 739 to 1,518 s each on 16 vCPUs (AMD EPYC, Intel Xeon).", "HSE06 levels in VASP, 4 runs (97 to 103 atoms): 191 to 302 s each on 16 vCPUs (AMD EPYC, Intel Xeon).", "r²SCAN optical spectrum in VASP, 4 runs (97 to 103 atoms): 316 to 1,008 s each on 16 vCPUs (AMD EPYC, Intel Xeon)."]}